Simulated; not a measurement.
{"material": "amorphous Sn₆₈Ga₂₁Hf₁₁ oxide", "family": "amorphous oxide semiconductors", "design": {"base": "Sn", "second": "Ga", "second_percent": 21, "third": "Hf", "third_percent": 11, "fourth": null, "fourth_percent": 0}, "nominal_atomic_percent": {"Ga": 7.25, "Hf": 3.8, "O": 65.46, "Sn": 23.49}, "method": "One cell of this glass, which learned potentials quenched from the melt and DFT then relaxed. One cell's values scatter about the glass's. Springs kept the hot anions from pairing. So fast a quench leaves more disorder than a real glass has, and the composition may really crystallise or unmix. VASP then calculated the cells in r²SCAN+rVV10 at one k-point, without spin. A cell counts as relaxed if no force is over 0.15 eV/Å. A learned potential proposes how the ions follow a strain or a field, and directions in which it slides are pinned. That can leave one cell's modulus a fifth too high. The moduli are Voigt's averages, an upper bound. Neighbours are counted within 1.32 times the cation's usual distance to its three nearest anions, and their means are over the cations. The mean bond length averages each kind of bond's median. The formation energy is from the elements' crystals and molecules, whose runs had their own cutoff and k-meshes, with no correction. The electrons' responses are plain r²SCAN's. ε∞ is from our DFT code, by perturbation theory on a 3×3×3 mesh, with the cells as VASP had relaxed them. The ions' part of κ is VASP's, with Born charges from a finite field at one k-point. The spectrum is VASP's, of independent electrons on a 3×3×3 mesh, with the empty bands raised by HSE06's shift. Tauc's line is fitted where α is 30,000 to 200,000 per cm, and no gap is given where it ends well below the cells' lowest transitions. The index is at 633 nm, from our DFT code's ε∞, with that spectrum's dispersion.", "check_against_measurements": {"summary": "Against measurements on dense films and bulk glasses of oxides and oxynitrides, this method's mean error, and its root-mean-square error in a change, were: density 1% low and 5% (45 cases); Young's modulus 18% low and 21% (29 cases); index 1% high and 3% (34 cases); dielectric constant κ 3% low and 37% (76 cases); Tauc gap 13% low and 23% (31 cases, and 1 with no value). Over amorphous materials of all sorts, they were 1% high and 2% for 50 bond lengths, and 1% high and 13% for 53 coordination numbers. No formation energy or thermal conductivity was compared. Those cases had ε∞ from VASP's finite field at one k-point, so the index and κ with our DFT code's ε∞ haven't been compared with measurements.", "properties": {"density": {"bar": "met", "least_change_taken_as_resolved": "12%"}, "Young's modulus": {"bar": "missed, with an error in a change of 21% (23% among films), against a bar of 11% and 64% for predicting no change", "least_change_taken_as_resolved": "26%"}, "refractive index": {"bar": "missed, with an error in a change of 4.1% among films, against a bar of 3.5% and 19% for predicting no change", "least_change_taken_as_resolved": "7%"}, "dielectric constant κ": {"bar": "missed, with an error in a change of 37% (45% among films), against a bar of 15% and 90% for predicting no change", "least_change_taken_as_resolved": "57%"}, "mean bond length": {"bar": "missed, with an error in a change of 2.7% among films, against a bar of 2% and 22% for predicting no change", "least_change_taken_as_resolved": "4%"}, "mean coordination number": {"bar": "missed, with an error in a change of 13% (15% among films), against a bar of 10% and 69% for predicting no change", "least_change_taken_as_resolved": "17%"}}}, "atoms_in_the_cell": {"Ga": 8, "Hf": 4, "O": 66, "Sn": 23}, "density_g_per_cm3": 6.525, "youngs_modulus_gpa": 125.714, "mean_coordination": 5.543, "mean_bond_length_angstrom": 2.033, "formation_energy_ev_per_atom": -2.014, "static_dielectric_constant": 14.9, "refractive_index": 2.06, "bulk_modulus_gpa": 102.013, "shear_modulus_gpa": 48.553, "electronic_dielectric_constant": 4.08, "hse06_gap_between_levels_at_gamma_ev": 2.857, "failures": [], "structure_from_the_learned_potential": {"cubic_cell_side_angstrom": 10.911, "positions_angstrom": {"Ga": [[5.072, 8.693, 1.203], [3.762, 3.074, 9.107], [4.957, 0.601, 0.355], [7.023, 9.753, 9.667], [4.254, 3.638, 0.771], [3.727, 5.54, 7.062], [9.834, 7.828, 3.783], [7.411, 5.642, 4.735]], "Hf": [[1.916, 9.527, 0.297], [4.869, 7.04, 3.987], [7.534, 9.768, 2.418], [1.638, 6.556, 2.033]], "O": [[3.539, 6.076, 2.785], [10.119, 6.357, 10.314], [3.787, 5.683, 5.276], [6.709, 5.581, 10.086], [8.515, 9.002, 4.111], [2.296, 9.849, 6.393], [2.021, 7.229, 0.127], [3.659, 8.401, 4.901], [0.566, 4.831, 1.271], [7.293, 4.355, 5.983], [6.381, 7.008, 5.448], [1.11, 0.211, 1.047], [4.027, 0.2, 4.338], [8.222, 6.084, 7.777], [4.021, 2.086, 10.721], [8.514, 4.393, 1.386], [3.871, 4.685, 10.2], [5.093, 6.97, 0.639], [0.106, 8.923, 10.345], [8.156, 0.902, 1.636], [3.115, 6.679, 8.471], [0.434, 7.588, 4.833], [9.431, 9.674, 1.629], [7.797, 2.519, 7.6], [8.664, 8.723, 6.857], [5.621, 1.436, 1.908], [10.064, 3.425, 5.012], [6.42, 5.811, 3.188], [9.17, 6.146, 4.438], [1.298, 5.242, 3.697], [0.839, 4.604, 9.362], [1.398, 1.692, 6.398], [4.671, 3.221, 4.383], [9.222, 0.91, 5.519], [2.915, 3.607, 1.96], [3.908, 10.016, 0.769], [10.739, 10.864, 7.956], [1.695, 2.668, 3.894], [10.785, 2.504, 0.323], [6.531, 9.699, 0.611], [10.597, 7.303, 2.172], [2.109, 2.042, 8.915], [5.704, 8.58, 2.907], [5.918, 8.257, 8.941], [5.485, 5.819, 7.764], [6.44, 1.318, 5.886], [2.363, 10.019, 9.385], [7.756, 0.015, 7.927], [10.243, 2.884, 7.692], [9.189, 0.354, 10.177], [10.44, 1.789, 2.792], [6.913, 10.86, 3.949], [4.189, 0.524, 7.465], [6.113, 9.396, 6.403], [7.262, 2.712, 3.752], [5.595, 3.093, 8.6], [8.51, 8.634, 9.675], [0.48, 10.488, 4.208], [5.94, 3.994, 1.293], [5.984, 0.404, 9.718], [8.586, 3.46, 9.734], [3.206, 3.851, 7.494], [7.912, 7.505, 1.498], [1.105, 5.127, 6.645], [2.089, 8.521, 2.485], [0.368, 7.644, 7.874]], "Sn": [[0.983, 2.982, 1.989], [7.265, 4.433, 8.39], [1.203, 3.395, 7.673], [10.083, 4.374, 10.725], [1.774, 9.072, 4.47], [7.403, 2.696, 1.79], [1.942, 0.299, 7.872], [1.181, 6.58, 9.292], [7.858, 10.272, 5.719], [6.056, 1.277, 7.877], [0.241, 1.481, 4.742], [6.92, 5.796, 1.201], [8.206, 2.672, 5.55], [9.283, 1.485, 8.613], [10.085, 0.628, 1.045], [3.098, 4.241, 3.959], [9.576, 7.973, 0.489], [5.487, 1.48, 3.996], [4.864, 6.439, 9.624], [10.851, 5.356, 5.139], [10.043, 9.05, 8.426], [4.277, 10.063, 5.969], [6.95, 7.542, 7.319]]}}, "structure_relaxed_by_dft": {"cubic_cell_side_angstrom": 10.878, "positions_angstrom": {"Ga": [[5.037, 8.679, 1.204], [3.74, 3.089, 9.07], [4.965, 0.62, 0.376], [7.014, 9.739, 9.63], [4.299, 3.643, 0.748], [3.724, 5.542, 7.009], [9.746, 7.77, 3.752], [7.343, 5.559, 4.714]], "Hf": [[1.911, 9.538, 0.34], [4.839, 6.99, 3.948], [7.485, 9.741, 2.432], [1.619, 6.471, 1.981]], "O": [[3.527, 6.008, 2.705], [10.152, 6.34, 10.329], [3.759, 5.668, 5.219], [6.705, 5.591, 10.043], [8.446, 8.96, 4.119], [2.268, 9.796, 6.378], [2.008, 7.267, 0.096], [3.627, 8.368, 4.845], [0.703, 4.657, 1.258], [7.246, 4.316, 6.021], [6.342, 6.965, 5.413], [1.185, 0.38, 1.116], [3.997, 0.232, 4.317], [8.223, 6.069, 7.755], [4.008, 2.088, 10.671], [8.55, 4.406, 1.406], [3.864, 4.71, 10.168], [5.084, 6.959, 0.634], [0.063, 9.046, 10.411], [8.117, 0.879, 1.643], [3.116, 6.685, 8.418], [0.359, 7.576, 4.855], [9.416, 9.622, 1.693], [7.783, 2.48, 7.624], [8.65, 8.689, 6.853], [5.618, 1.471, 1.923], [10.035, 3.411, 5.009], [6.376, 5.763, 3.151], [9.097, 6.09, 4.416], [1.315, 5.29, 3.724], [0.858, 4.582, 9.324], [1.383, 1.691, 6.358], [4.653, 3.24, 4.399], [9.196, 0.89, 5.501], [2.999, 3.443, 1.961], [3.876, 10.026, 0.809], [10.708, 0.01, 7.979], [1.676, 2.629, 3.83], [10.717, 2.415, 0.199], [6.5, 9.69, 0.613], [10.547, 7.185, 2.164], [2.088, 2.048, 8.885], [5.676, 8.564, 2.912], [5.898, 8.244, 8.906], [5.479, 5.815, 7.729], [6.411, 1.353, 5.879], [2.353, 10.024, 9.394], [7.707, 10.856, 7.903], [10.197, 2.909, 7.66], [9.074, 0.308, 10.153], [10.381, 1.794, 2.727], [6.871, 10.835, 3.964], [4.162, 0.517, 7.422], [6.073, 9.35, 6.367], [7.267, 2.755, 3.762], [5.583, 3.106, 8.577], [8.478, 8.563, 9.669], [0.483, 10.474, 4.156], [5.997, 3.976, 1.236], [5.963, 0.425, 9.695], [8.573, 3.467, 9.737], [3.198, 3.852, 7.441], [7.888, 7.504, 1.53], [1.077, 5.149, 6.643], [2.026, 8.476, 2.458], [0.382, 7.705, 7.897]], "Sn": [[1.128, 2.683, 1.82], [7.251, 4.426, 8.365], [1.199, 3.389, 7.617], [10.106, 4.35, 10.731], [1.724, 9.018, 4.451], [7.44, 2.701, 1.806], [1.955, 0.305, 7.842], [1.202, 6.552, 9.231], [7.832, 10.231, 5.722], [6.025, 1.278, 7.862], [0.217, 1.493, 4.694], [6.93, 5.789, 1.183], [8.192, 2.65, 5.576], [9.279, 1.537, 8.665], [10.032, 0.574, 1.038], [3.054, 4.2, 3.915], [9.552, 7.945, 0.506], [5.47, 1.508, 3.996], [4.86, 6.455, 9.582], [10.799, 5.353, 5.12], [9.994, 9.081, 8.441], [4.246, 10.023, 5.918], [6.932, 7.511, 7.279]]}}, "run_times": ["r²SCAN response to a field in our DFT code, 4 runs (99 to 104 atoms): 32 to 40 s each on one H100."]}